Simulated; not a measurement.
{"formula": "RhGa", "space_group": "Pm-3m", "property": "Seebeck coefficient against doping and temperature", "of": {"carriers": "electrons"}, "method": {"name": "Boltzmann equation at a constant relaxation time, on HSE06's bands with spin–orbit coupling, as our own script fitted them to its levels and r²SCAN's", "program": "The DFT code and BoltzTraP2 26.3.1", "known_error": "In our tests on five undoped semimetals at 300 K, it had the wrong sign in two, and missed the measured coefficients by 8 to 79 μV/K, while it gave another, Fe₂VAl, a false gap of about 1 eV. In later tests with the DFT code on ScAs and WSi₂, whose bands overlap by over 1 eV, it had the right signs, and missed their small coefficients by up to 7 μV/K. Our only test on a doped crystal whose bands overlap by over 0.1 eV in r²SCAN was Cu₃SbSe₄, which is really a semiconductor, and there it missed measured coefficients by up to 370 μV/K."}, "notes": ["Each mass is that of one parabolic band with as many electrons and the same conductivity or Seebeck coefficient. Those are of the electrons alone, and count the undoped crystal's own among them.", "While one sign of carrier conducts, the coefficient depends on how the relaxation time changes with energy, and not on its length. The second set of values has scattering in proportion to the density of states, which in doped crystals missed measurements by more, nearly always falling short, and sometimes had the wrong sign. Among undoped semimetals it had the measured sign in CoSi, NbP, NbAs, TaAs and ScAs, but on r²SCAN's bands not in Fe₂VAl.", "Doping only moves the Fermi level in the static crystal's bands, which is crude at 10²¹ per cm³. Phonon drag and polarons are left out, and whether the crystal can be so doped or so heated isn't calculated."], "caution": "Some of these results are doubtful; see the notes after them.", "values": {"net_doping_per_cm3": [1e+18, 1e+19, 1e+20, 1e+21], "seebeck_coefficient_microvolt_per_K": {"300 K": [-3, -3, -3, -3], "600 K": [-6, -6, -6, -6], "900 K": [-9, -9, -9, -10]}, "seebeck_coefficient_with_scattering_by_density_of_states_microvolt_per_K": {"300 K": [8, 8, 8, 9], "600 K": [15, 15, 15, 18], "900 K": [21, 22, 22, 26]}, "conductivity_over_relaxation_time_1e18_per_ohm_m_s": {"300 K": [600, 600, 600, 620], "600 K": [600, 600, 600, 620], "900 K": [600, 600, 600, 620]}, "undoped_seebeck_coefficient_microvolt_per_K": {"300 K": -3, "600 K": -6, "900 K": -9}, "undoped_seebeck_coefficient_with_scattering_by_density_of_states_microvolt_per_K": {"300 K": 8, "600 K": 15, "900 K": 21}, "undoped_conductivity_over_relaxation_time_1e18_per_ohm_m_s": {"300 K": 600, "600 K": 600, "900 K": 600}, "undoped_carriers_of_each_sign_per_cm3": {"300 K": 4.4e+21, "600 K": 4.4e+21, "900 K": 4.4e+21}, "fermi_level_above_the_conduction_band_bottom_eV": {"300 K": [0.7, 0.7, 0.71, 0.76], "600 K": [0.69, 0.7, 0.7, 0.75], "900 K": [0.69, 0.69, 0.69, 0.74]}, "conductivity_mass_in_electron_masses": {"300 K": [0.61, 0.61, 0.61, 0.63], "600 K": [0.61, 0.61, 0.61, 0.64], "900 K": [0.62, 0.62, 0.62, 0.64]}, "seebeck_mass_in_electron_masses": {"300 K": [1.2, 1.2, 1.2, 1.2], "600 K": [1.2, 1.2, 1.2, 1.3], "900 K": [1.3, 1.3, 1.3, 1.4]}, "highest_power_factor_over_relaxation_time_1e10_W_per_m_K2_s": {"300 K": 0.67, "600 K": 2.5, "900 K": 5.6}, "doping_at_that_power_factor_per_cm3": {"300 K": 1e+21, "600 K": 1e+21, "900 K": 1e+21}, "seebeck_coefficient_at_that_power_factor_microvolt_per_K": {"300 K": -3, "600 K": -6, "900 K": -10}, "overlap_of_these_bands_eV": 1.82}, "structure": {"cell": {"a": 3.003}, "sites": [["Rh", "1a", 0, 0, 0], ["Ga", "1b", 0.5, 0.5, 0.5]], "relaxed_in": "r²SCAN", "starting_structure": "a measured one from the Crystallography Open Database"}, "ground_state": {"method": "r²SCAN", "program": "dft", "energy_above_hull_meV_per_atom": 0, "magnetic_order": "none"}, "notes_on_the_results": {"notes": ["The bands are r²SCAN's, corrected by a fit to HSE06's own levels at 88 k-points. Near the edges the fit misses a point that is left out of it by about 8 meV, on average.", "The bands have an overlap of 1.82 eV, against an overlap of 1.58 eV in r²SCAN with spin–orbit coupling. A narrow gap or an overlap can change much with the method, and these results with it.", "Within 0.3 eV of their bottom, the conduction bands have minima at M (3 valleys). Valleys with a barrier of under 15 meV between them count as one.", "BoltzTraP2 interpolated the bands from 795 k-points that symmetry leaves distinct, and misses further points in and around the overlap by about 2 meV.", "If the real crystal has a gap, even HSE06 may leave it too narrow or closed, since the structure was relaxed without one, which can move the bonds that set it.", "The undoped crystal's own electrons and holes change the coefficient by 10 μV/K or more up to 10²¹ per cm³ at 300 K, up to 10²¹ at 600 K and up to 10²¹ at 900 K, and the second set's often at heavier doping and lower temperature too. Those values hang on the overlap, and on giving electrons and holes the same relaxation time.", "The undoped values hang on the overlap, and the coefficient above all on the assumption that electrons and holes have the same relaxation time. At 300, 600 and 900 K the two sets disagree even in its sign, so the bands alone don't settle it.", "The highest power factor is sought among the dopings of 10¹⁷ to 10²¹ per cm³ that give the coefficient the carriers' own sign, and leave the Fermi level within 0.5 eV of the overlap. At 300, 600 and 900 K it is still rising at one of those limits. At 300, 600 and 900 K its coefficient is under 100 μV/K in size, so the carriers' own conduction of heat would leave a poor thermoelectric."]}, "run_times": {"this_property": ["r²SCAN+SOC single point with band energies, 8 runs (2 atoms, 2,048 k-points): from 6 s (bands at 20 k-points) to 15 s (bands at 257 k-points) on 4 vCPUs (AMD EPYC), summing to 77 s.", "Gaussian-process model of a hybrid's correction to the bands, 4 runs: 2 to 3 s each on 4 vCPUs (AMD EPYC), summing to 11 s.", "HSE06+SOC single point with band energies, 3 runs (2 atoms, 7×7×7 k-mesh, light settings): from 2.4 min to 2.9 min (both of those: bands at 20 k-points) on 16 vCPUs (AMD EPYC), summing to 8.0 min.", "BoltzTraP2, band interpolation and Boltzmann transport (2 atoms, 5 bands, 795 irreducible k-points): 85 s on 4 vCPUs (AMD EPYC).", "BoltzTraP2, band interpolation and search for valleys (2 atoms, 5 bands, 795 irreducible k-points): 73 s on 4 vCPUs (AMD EPYC).", "Together these used 2.4 vCPU-hours."]}}